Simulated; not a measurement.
{"formula": "Ti6Co2Ni", "space_group": "Fmmm", "property": "plasma frequency and Fermi velocity", "method": {"name": "r²SCAN", "program": "The DFT code and BoltzTraP2 26.3.1", "known_error": "In our tests on 28 metals, its plasma frequencies missed the measured ones by 13% in the median and were mostly too high, most of all in the magnets Fe and FeSn, at 1.7 and 2.6 times the measured."}, "notes": ["BoltzTraP2 interpolated the bands from 790 irreducible k-points. The sums over the Fermi surface are at 300 K, without spin–orbit coupling. The plasma frequency is Drude's, unscreened. All electrons are taken to have one mean free path λ, which isn't calculated. Correlations that make electrons heavier are left out.", "These are the figures of the magnetic order that is given, and can change much with that order.", "The remaining notes are on the crystal's structure and ground state.", "r²SCAN puts the magnetic metals Cr, Fe and Co too low in energy beside many of their compounds, so one that has been made can seem unstable, most of all where that element is among its competing phases.", "r²SCAN can give a metal moments that are too large, or that the real one lacks, and can choose the wrong order."], "values": {"plasma_frequency_eV": 3.76, "rms_fermi_velocity_1e5_m_per_s": 3.37, "resistivity_times_mean_free_path_1e-16_ohm_m2": 12.5, "lowest_plasma_frequency_eV": 3.39, "highest_plasma_frequency_eV": 3.99, "resistivity_times_mean_free_path_along_best_axis_1e-16_ohm_m2": 11.3, "resistivity_times_mean_free_path_along_worst_axis_1e-16_ohm_m2": 15.0, "spin_polarisation_of_current_percent": 39}, "structure": {"cell": {"a": 4.231, "b": 9.684, "c": 12.696}, "sites": [["Ti", "8h", 0, 0.3432, 0], ["Ti", "16m", 0, 0.1558, 0.1678], ["Co", "8i", 0, 0, 0.3345], ["Ni", "4a", 0, 0, 0]], "relaxed_in": "r²SCAN", "starting_structure": "a guess, made by putting other elements into another crystal's structure, and relaxing or resizing it with learned potentials"}, "ground_state": {"method": "r²SCAN", "program": "dft", "energy_above_hull_meV_per_atom": 17, "magnetic_order": "ferromagnetic"}, "notes_on_the_results": {"notes": ["The plasma frequency is 3.99 eV along c, 3.87 along a and 3.39 along b, with a root mean square of 3.76.", "The resistivity times λ is 11.3 × 10⁻¹⁶ Ω m² along c, 11.7 along a and 15.0 along b, with a harmonic mean of 12.5.", "The mean plasma frequency is 3.13 eV for the majority spin and 2.08 eV for the minority spin, which add in squares. In these sums the two spins have 0.42 and 0.27 states per eV and atom, with root-mean-square velocities of 3.58 and 2.99 × 10⁵ m/s. With one relaxation time, the current's spin polarisation is 39%, in favour of the majority spin."]}, "run_times": {"this_property": ["r²SCAN single point with band energies, 6 runs (9 atoms, 768 k-points, spin-polarised): from 23 s (bands at 121 k-points) to 37 s (bands at 320 k-points) on 16 vCPUs (AMD EPYC), summing to 3.1 min.", "BoltzTraP2, band interpolation and Boltzmann transport, 3 runs (9 atoms): from 6 s (13 bands, 121 irreducible k-points) to 9 s (14 bands, 790 irreducible k-points) on 4 vCPUs (AMD EPYC), summing to 22 s.", "Together these used 51 vCPU-minutes."]}}